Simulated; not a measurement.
{"formula": "Co2(PO4)(OH)", "space_group": "Pnnm", "property": "refractive index and optical absorption", "method": {"name": "r²SCAN+U by independent particles, moved to HSE06's gap, without excitons, local fields, phonons or spin–orbit coupling", "program": "dft", "known_error": "We have no test on magnets, and in our tests on 54 other crystals with direct gaps over 1.2 eV, it missed the refractive index measured below the gap by 3% on average."}, "notes": ["In a magnet one shift for all transitions is crude, and those within an ion's own shell, which colour many such crystals, are missing.", "The onsets share the error of HSE06's gap. In our tests on 44 magnetic insulators of 3d metals, HSE06 missed the measured gap, mostly an edge of absorption, by 0.7 eV on average, and was usually too wide.", "The remaining notes are on the crystal's structure and ground state.", "In our tests on oxides, the gap in r²SCAN with a U missed measured ones by 0.5 eV on average, and was about as often too wide as too narrow.", "r²SCAN+U can choose the wrong magnetic order, or give one to a crystal that really has none."], "values": {"refractive_index_at_long_wavelengths": 1.69, "electronic_permittivity": 2.86, "refractive_index_at_589_nm": 1.71, "refractive_index_at_589_nm_by_polarisation": {"along a": 1.7, "along b": 1.72, "along c": 1.72}, "birefringence_at_long_wavelengths": 0.012, "birefringence_at_589_nm": 0.014, "abbe_number": 49, "onset_of_direct_absorption_at_1_per_μm_eV": 4.78, "onset_above_band_gap_eV": 0.44, "onset_of_direct_absorption_at_10_per_μm_eV": 5.86, "direct_absorption_at_589_nm_per_μm": 0, "efficiency_of_an_ideal_solar_cell_0.5_μm_thick_by_direct_absorption_percent": 0.0}, "structure": {"cell": {"a": 8.111, "b": 8.336, "c": 5.983}, "sites": [["Co", "4e", 0, 0, 0.2458], ["Co", "4g", 0.1398, 0.3712, 0], ["H", "4g", 0.2263, 0.0833, 0], ["P", "4g", 0.2472, 0.7418, 0], ["O", "4g", 0.1088, 0.6139, 0], ["O", "4g", 0.1154, 0.1251, 0], ["O", "4g", 0.4119, 0.6479, 0], ["O", "8h", 0.2312, 0.849, 0.2091]], "relaxed_in": "r²SCAN+U (U = 2.3 eV on Co)", "starting_structure": "a calculated one from the Materials Project"}, "ground_state": {"method": "r²SCAN+U", "program": "dft", "energy_above_hull_meV_per_atom": 0, "magnetic_order": "antiferromagnetic"}, "notes_on_the_results": {"notes": ["Every transition is moved up by 1.18 eV, which makes the least direct gap 4.34 eV, as in HSE06. That is also its band gap.", "The transition across r²SCAN+U's least direct gap, at Γ, is forbidden or nearly so: its Kane energy 2|p|²/m is under 0.01 eV. No transition at that point up to 3.0 eV higher has a mean Kane energy of 1 eV.", "Direct absorption that is under 1 per μm, but can still matter in a thick piece, begins at the least direct gap of 4.34 eV.", "Some polarisation reaches 1 per μm at 4.68 eV, and at 4.94 eV all of them do, a spread of 0.26 eV. By axis, it is first reached at 4.85 eV along a, 4.75 eV along b and 4.68 eV along c. In between, the strongest absorption falls back to 0.86 per μm, at 4.75 eV.", "Up to 11 eV, the mean ε₂, smoothed, has a peak of 1.8 at 8.4 eV."]}, "run_times": {"this_property": ["HSE06 single point (36 atoms, 16 k-points, spin-polarised): 81 s on 16 vCPUs (AMD EPYC).", "r²SCAN+U single point with independent-particle optics, 2 runs (36 atoms, 120 k-points, spin-polarised): 2.5 min (1 k-point for the optics, 93 empty bands) and 40 min (134 empty bands) on 16 vCPUs (AMD EPYC).", "Together these used 12 vCPU-hours."]}}